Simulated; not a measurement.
{"formula": "Y2Pd3GaSi4", "space_group": "P-4m2", "property": "plasma frequency and Fermi velocity", "method": {"name": "r²SCAN", "program": "The DFT code and BoltzTraP2 26.3.1", "known_error": "In our tests on 28 metals, its plasma frequencies missed the measured ones by 13% in the median and were mostly too high, most of all in the magnets Fe and FeSn, at 1.7 and 2.6 times the measured."}, "notes": ["BoltzTraP2 interpolated the bands from 288 irreducible k-points. The sums over the Fermi surface are at 300 K, without spin–orbit coupling. The plasma frequency is Drude's, unscreened. All electrons are taken to have one mean free path λ, which isn't calculated. Correlations that make electrons heavier are left out."], "structure": {"cell": {"a": 4.027, "c": 10.565}, "sites": [["Y", "2g", 0, 0.5, 0.2486], ["Pd", "1a", 0, 0, 0], ["Pd", "2g", 0, 0.5, 0.6309], ["Ga", "1b", 0.5, 0.5, 0], ["Si", "1c", 0.5, 0.5, 0.5], ["Si", "1d", 0, 0, 0.5], ["Si", "2g", 0, 0.5, 0.8566]], "relaxed_in": "r²SCAN", "starting_structure": "a calculated one from the Alexandria database"}, "values": {"plasma_frequency_eV": 4.54, "rms_fermi_velocity_1e5_m_per_s": 6.97, "resistivity_times_mean_free_path_1e-16_ohm_m2": 17.3, "lowest_plasma_frequency_eV": 3.38, "highest_plasma_frequency_eV": 5.02, "resistivity_times_mean_free_path_along_best_axis_1e-16_ohm_m2": 14.8, "resistivity_times_mean_free_path_along_worst_axis_1e-16_ohm_m2": 26.0}, "ground_state": {"method": "r²SCAN", "program": "dft", "energy_above_hull_meV_per_atom": 33, "magnetic_order": "none"}, "notes_on_the_results": {"notes": ["The plasma frequency is 5.02 eV in the ab plane and 3.38 along c, with a root mean square of 4.54. On their own k-mesh, these sums have 0.28 states per eV and atom at the Fermi level.", "The resistivity times λ is 14.8 × 10⁻¹⁶ Ω m² in the ab plane and 26.0 along c, with a harmonic mean of 17.3."]}, "run_times": {"this_property": ["r²SCAN single point with band energies (10 atoms, 256 k-points, bands at 50 k-points): 21 s on 4 vCPUs (AMD EPYC).", "r²SCAN single point with band energies, 4 runs (10 atoms, 256 k-points): from 11 s (bands at 126 k-points) to 24 s (bands at 320 k-points) on 16 vCPUs (AMD EPYC), summing to 71 s.", "BoltzTraP2, band interpolation and Boltzmann transport, 3 runs (10 atoms, 5 bands): from 5 s (50 irreducible k-points) to 6 s (288 irreducible k-points) on 4 vCPUs (Intel Xeon), summing to 16 s.", "Together these used 21 vCPU-minutes."]}}